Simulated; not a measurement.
{"kind": "a ferroelectric domain wall in a random alloy", "material": "Ga₀.₆₈₅Sc₀.₃₁₅N", "phase": "wurtzite (P6₃mc), whose non-polar parent has flat hexagonal layers. That phase is assumed, and needn't be the stable one, nor switch in practice", "condition": "on its own relaxed lattice", "wall": "180° wall on (10-10), the zigzag inversion boundary IDB*", "method": "Plane-wave PAW DFT at 0 K, with no applied field and no zero-point energy, in the DFT code, whose builds are named with the runs below. The main method is r²SCAN+rVV10, on whose forces the structures were relaxed. The periodic cell has 216 sites and two walls, and is 26 Å long. It holds one random arrangement (number 3), with the guests spread evenly over the planes, and its lattice is the single domain's, relaxed in the host's shape. The wall's energy is the mean of four walls, from two cells in which the domains have changed places, so that the alloy's local preference for either domain cancels. One wall was then put at four places, 2.8 Å apart, which climbing elastic bands join, with the wall held flat, so that all the rows of atoms in one plane reverse together. A wall that moves row by row meets lower barriers. The learned potential PET-MAD proposed starts and steps. It relaxed 6 shaken copies of each single domain, 11 of each place of the wall and several starting paths for each band, and DFT tried the lowest. A copy of a single domain in which a row had reversed wasn't counted, though in a rich alloy one can be lower. The values in r²SCAN, PBEsol, LDA and HSE06 are single points on the main method's structures, stretched as each one's lattice of the pure host is, which tend to agree better than separate relaxations would. In a rich alloy the pure host's stretch leaves the other methods under stress. The DFT code's energies are on a shifted 2×2×1 k-mesh, at a cutoff of 540 eV (510 in HSE06). Its search for lower electronic states was on for each of those points, which were closed shells, without spin.", "numerical_checks": "One arrangement in a small cell is only a sample. Along one series of AlScN the wall's energy strayed from a smooth trend by up to about 20%. Barriers hold only for the cell that is named, since in AlN eight lone defects' effects on one changed by 100% of their mean size, on average, in a cell of twice the area.", "series": ["The 180° wall on (10-10), the zigzag inversion boundary IDB*, in GaN alloyed with Sc, in arrangement 3, changing the share of its Ga that is replaced", "The 180° wall on (10-10), the zigzag inversion boundary IDB*, in GaN with about 31% of its Ga replaced, in arrangement 3, changing the guests"], "lab_check": "No measured barrier or binding energy was found, nor any directly measured wall energy, so those are unchecked. The main method met five of six marks on walls' structure and gap, which were set beforehand. At GaN's (10-10) wall one domain's Ga layers lie 7.5 pm along c from the other's N layers, against a measured 8 ± 1 (7% less), and the wall expands by 4.7 pm, against 0 ± 4, which is the miss (1.7% of the planes' spacing; Labat et al., doi:10.1021/acsnano.5b03857). That plane is lower than (11-20), as is seen. The gap there is unchanged within 0.4%, where luminescence suggests a fall of 0.55% (arXiv:1607.04036). That met its mark only barely, so small changes of a gap shouldn't be trusted. In GaN with 31% Sc, the steps between facing columns are 2% larger for the metals, and 15% smaller for N, than those imaged in a film that its authors modelled at that share (arXiv:2312.08645).", "wall_energy_mJ_per_m2": {"r²SCAN+rVV10": 252, "r²SCAN": 237, "PBEsol": 228, "LDA": 250, "HSE06": 228}, "mean_barrier_of_the_three_steps_in_both_directions_mJ_per_m2": {"r²SCAN+rVV10": 323, "r²SCAN": 320, "PBEsol": 302, "LDA": 322, "HSE06": 322}, "agreement": "The methods agree on the sign of the wall's energy, and span 10% of the largest value. The methods agree on the sign of the mean barrier to one step of the wall, and span 7% of the largest value.", "frame": "The wall lies in the xy plane, with the domain A above it and B below, and a step moves it upwards, so that B grows. From the non-polar parent, A's cations are shifted against its anions towards +x, and B's towards −x, and at a 90° wall both towards +z as well. A row is a line of atoms along x.", "steps": [{"band": 1, "cations_in_the_rows_that_reverse": {"Ga": 8, "Sc": 4}, "barrier_upwards_and_downwards_eV": {"r²SCAN+rVV10": [1.857, 1.924], "r²SCAN": [1.847, 1.902], "PBEsol": [1.744, 1.789], "LDA": [1.828, 1.882], "HSE06": [1.849, 1.904]}}, {"band": 2, "cations_in_the_rows_that_reverse": {"Sc": 4, "Ga": 8}, "barrier_upwards_and_downwards_eV": {"r²SCAN+rVV10": [2.214, 2.336], "r²SCAN": [2.206, 2.332], "PBEsol": [2.074, 2.19], "LDA": [2.159, 2.284], "HSE06": [2.216, 2.34]}}, {"band": 3, "cations_in_the_rows_that_reverse": {"Ga": 8, "Sc": 4}, "barrier_upwards_and_downwards_eV": {"r²SCAN+rVV10": [1.885, 2.195], "r²SCAN": [1.892, 2.187], "PBEsol": [1.803, 2.051], "LDA": [1.88, 2.166], "HSE06": [1.904, 2.202]}}], "in_r²SCAN+rVV10": {"lattice_Å": {"a": 3.29, "c": 5.201}, "shift_between_the_domains_as_a_share_of_the_pure_host's": 0.938, "wall's_area_in_the_cell_Å2": 102.7, "pure_host's_wall_energy_mJ_per_m2": 343, "bonds_and_charges": {"about": "An ion's neighbours are the counter-ions within 1.27 times the mean of its three shortest bonds.", "in_a_single_domain": {"Sc": {"ions_by_number_of_neighbours": {"4": 34}, "shortest_mean_longest_bond_Å": [2.028, 2.075, 2.149], "least_and_most_Bader_charge": [1.88, 1.92]}, "N": {"least_and_most_Bader_charge": [-1.81, -1.65]}, "Ga": {"ions_by_number_of_neighbours": {"4": 74}, "shortest_mean_longest_bond_Å": [1.904, 1.961, 2.018], "least_and_most_Bader_charge": [1.62, 1.66]}}, "within_2.9_Å_of_the_walls": {"Sc": {"ions_by_number_of_neighbours": {"4": 16}, "shortest_mean_longest_bond_Å": [2.021, 2.073, 2.144], "least_and_most_Bader_charge": [1.88, 1.91]}, "N": {"least_and_most_Bader_charge": [-1.8, -1.64]}, "Ga": {"ions_by_number_of_neighbours": {"4": 32}, "shortest_mean_longest_bond_Å": [1.897, 1.957, 2.072], "least_and_most_Bader_charge": [1.62, 1.67]}}}}, "gap_on_the_k-mesh,_which_misses_Γ,_in_a_single_domain_and_with_the_walls_eV": {"r²SCAN+rVV10": [3.55, 3.45], "HSE06": [4.36, 4.25]}, "structure_in_r²SCAN+rVV10": {"about": "The atoms within 2.9 Å of the plane where the domains were joined, in Å.", "cell": [[10.403, 0.0, 0.0], [0.0, 9.871, 0.0], [-0.102, 1.614, 25.729]], "atoms": ["Ga -0.364 6.476 -1.921", "N 2.862 6.588 -1.846", "Sc -0.281 0.113 -2.002", "N 2.867 -0.139 -2.017", "Ga -0.408 3.321 -1.841", "N 2.925 3.405 -1.909", "Ga 4.822 6.624 -1.871", "N 8.097 6.428 -1.984", "Ga 4.836 -0.081 -1.933", "N 8.030 0.159 -1.999", "Sc 4.976 3.350 -1.950", "N 7.995 3.268 -1.794", "Ga 2.187 8.216 -1.039", "N 0.145 8.164 -1.100", "Sc 2.526 1.633 -0.953", "N 0.403 1.772 -1.042", "Ga 2.257 4.934 -0.982", "N 0.258 4.927 -0.965", "Sc 7.576 8.234 -1.055", "N 5.462 8.229 -0.989", "Ga 7.376 1.637 -0.972", "N 5.306 1.548 -0.923", "Ga 7.433 4.927 -0.994", "N 5.452 5.067 -0.938", "Sc 0.192 8.237 0.990", "N 2.295 8.341 0.910", "Sc 0.282 1.701 1.005", "N 2.372 1.624 1.106", "Ga 0.329 4.923 1.001", "N 2.328 4.835 0.984", "Ga 5.590 8.266 0.979", "N 7.620 8.304 1.008", "Ga 5.497 1.604 1.041", "N 7.502 1.636 0.985", "Ga 5.523 4.932 1.006", "N 7.483 4.840 0.930", "Ga 2.933 9.869 1.942", "N -0.350 9.922 2.054", "Ga 2.961 3.250 1.933", "N -0.383 3.399 1.885", "Sc 2.938 6.622 1.856", "N -0.247 6.486 1.976", "Ga 8.118 9.923 1.940", "N 4.901 9.840 1.932", "Ga 8.095 3.290 1.846", "N 4.924 3.274 1.899", "Sc 8.052 6.506 1.965", "N 5.064 6.620 1.911"]}, "run_times": ["r²SCAN+rVV10 relaxation of the unit cell, with starts or steps proposed by the learned potential PET-MAD, and its Berry phases (4 atoms): 25 s on 8 vCPUs (AMD EPYC).", "r²SCAN+rVV10 relaxations and elastic bands of a clean wall in the DFT code, with starts or steps proposed by the learned potential PET-MAD (36 atoms): 317 s on 8 vCPUs (AMD EPYC).", "r²SCAN+rVV10 single points, with a search for lower electronic states (36 atoms): 57 s on 8 vCPUs (AMD EPYC).", "r²SCAN+rVV10 relaxations of the alloy's two single domains, in the DFT code, with starts or steps proposed by the learned potential PET-MAD (216 atoms): 714 s on 16 vCPUs (Intel Xeon).", "r²SCAN+rVV10 relaxations of the alloy with the wall at one place, in the DFT code, with starts or steps proposed by the learned potential PET-MAD, 5 runs (216 atoms): 219 to 454 s each on 16 vCPUs (AMD EPYC, Intel Xeon).", "r²SCAN+rVV10 elastic bands of one step of the wall, in the DFT code, with starts or steps proposed by the learned potential PET-MAD, 3 runs (216 atoms): 2,675 to 2,988 s each on 16 vCPUs (AMD EPYC, Intel Xeon).", "r²SCAN+rVV10 single points, with a search for lower electronic states (216 atoms): 2,305 s on 16 vCPUs (AMD EPYC).", "r²SCAN relaxation of the unit cell, with starts or steps proposed by the learned potential PET-MAD, and its Berry phases (4 atoms): 25 s on 8 vCPUs (AMD EPYC).", "r²SCAN single points, with a search for lower electronic states (216 atoms): 7,381 s on 16 vCPUs (Intel Xeon).", "PBEsol relaxation of the unit cell, with starts or steps proposed by the learned potential PET-MAD, and its Berry phases (4 atoms): 22 s on 8 vCPUs (AMD EPYC).", "PBEsol single points, with a search for lower electronic states (216 atoms): 1,488 s on 16 vCPUs (Intel Xeon).", "LDA relaxation of the unit cell, with starts or steps proposed by the learned potential PET-MAD, and its Berry phases (4 atoms): 28 s on 8 vCPUs (AMD EPYC).", "LDA single points, with a search for lower electronic states (216 atoms): 753 s on 16 vCPUs (Intel Xeon).", "HSE06 relaxation of the unit cell, with starts or steps proposed by the learned potential PET-MAD (4 atoms): 28 s on 8 vCPUs (AMD EPYC).", "HSE06 single points, with a search for lower electronic states (216 atoms): 8,964 s on 32 vCPUs (AMD EPYC)."]}